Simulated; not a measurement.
{"formula": "Zr(O2)(SO4)", "space_group": "Pnma", "property": "electronic permittivity and Born charges", "method": {"name": "HSE06 perturbation theory, with the ions held, on the structure from r²SCAN", "program": "dft", "known_error": "In our tests of HSE06 on 19 crystals without moments, the electronic permittivity was typically 2% from the measured one, and at worst 35% too low."}, "notes": ["The indices and the reflectance, at normal incidence, hold well below the gap and above the vibrations, and the polarisability is by Clausius and Mossotti's relation. A single permittivity is a mean over directions, and the single index and the reflectance follow from the mean electronic permittivity. The principal indices are listed lowest first, and the birefringence is their spread.", "Tensors have x along a and y in the plane of a and b, and a Born tensor is that of the atom at its site's listed position, with a row for each direction of the field. An element's sites are numbered in the structure's order.", "The remaining notes are on the crystal's structure and ground state.", "The gap in r²SCAN is typically 20 to 30% too narrow, by our tests."], "caution": "Some of these results are doubtful; see the notes after them.", "structure": {"cell": {"a": 11.405, "b": 5.681, "c": 6.858}, "sites": [["Zr", "4c", 0.0705, 0.25, 0.1661], ["S", "4c", 0.3557, 0.25, 0.9544], ["O", "4c", 0.2525, 0.25, 0.0811], ["O", "4c", 0.4622, 0.25, 0.0749], ["O", "8d", 0.053, 0.0005, 0.9356], ["O", "8d", 0.1469, 0.5387, 0.331]], "relaxed_in": "r²SCAN", "starting_structure": "a calculated one from the Alexandria database"}, "values": {"electronic_permittivity": 2.81, "refractive_index": 1.68, "principal_refractive_indices": [1.641, 1.668, 1.716], "birefringence": 0.074, "reflectance_below_the_gap": 0.064, "electronic_polarisability_Å3_per_formula_unit": 9.97, "electronic_permittivity_tensor": [[2.69, 0, 0], [0, 2.94, 0], [0, 0, 2.78]], "born_charges_e": [{"site": "Zr", "mean": 5.51, "tensor": [[4.79, 0, 0.13], [0, 6.4, 0], [0.46, 0, 5.34]]}, {"site": "S", "mean": 4.56, "tensor": [[4.54, 0, -0.9], [0, 4.48, 0], [0.52, 0, 4.65]]}, {"site": "O1", "mean": -1.94, "tensor": [[-3.33, 0, 1.31], [0, -0.96, 0], [0.99, 0, -1.52]]}, {"site": "O2", "mean": -1.86, "tensor": [[-2.21, 0, -1.15], [0, -0.98, 0], [-1.5, 0, -2.4]]}, {"site": "O3", "mean": -1.23, "tensor": [[-0.79, -0.46, -0.39], [-0.65, -1.74, -0.92], [-0.45, -0.69, -1.16]]}, {"site": "O4", "mean": -1.91, "tensor": [[-1.11, -0.47, -0.41], [-0.35, -2.73, -1.22], [-0.22, -1.31, -1.88]]}]}, "ground_state": {"method": "r²SCAN", "program": "dft", "energy_above_hull_meV_per_atom": 91, "magnetic_order": "none"}, "notes_on_the_results": {"notes": ["The structure's stability wasn't tested in HSE06. In r²SCAN a vibration at Γ is imaginary, at 112i cm⁻¹."]}, "run_times": {"this_property": ["HSE06 single point (32 atoms, 12 k-points): 39 s on 16 vCPUs (Intel Xeon).", "HSE06 DFPT permittivity and Born charges with their ground state (32 atoms, 12 k-points, further k-points of its own for the field's response): 56 s on 32 vCPUs (AMD EPYC).", "Together these used 40 vCPU-minutes."]}}